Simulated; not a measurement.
{"formula": "La3Pt4Ge2", "space_group": "C2/m", "property": "optical response and colour of a metal", "method": {"name": "r²SCAN", "program": "dft", "known_error": "In our tests on 21 metals, its reflectance near 633 nm missed the measured one by 4 percentage points in the median, but by 19 to 28 in copper, TiN and AuAl₂, and in an earlier test by 38 in VN."}, "notes": ["The spectrum is that of independent particles, without local fields or spin–orbit coupling. The free electrons' damping isn't calculated, but taken as 0.1 eV. The transitions between bands are smeared by 0.1 eV, and their lifetimes, which would smooth peaks and dips, are left out.", "A reflectance is a flat surface's at normal incidence, and the colour is that of its mirror reflection in daylight. They and ε are means over polarisations. The film is free-standing and has that mean ε, and the sunlight is AM1.5G. The sphere is far smaller than the wavelength, and a value for a range is a mean over photon energy. The dip is the lowest clear local minimum from 390 to 750 nm, and its place is only rough.", "r²SCAN misplaces the f levels of La, so the transitions from or to them are unreliable.", "The lowest plasmon is taken as the first energy at which ε₁ rises through zero with an ε₂ under 2, or under 5 if that zero is sharp. The strongest peak of energy loss can lie far higher. Over 8 eV ε₁ often grazes zero, so the plasmon can be many eV wide, and another zero could have counted. Its energy hasn't been tested against measurement."], "values": {"unscreened_plasma_energy_of_free_electrons_eV": 2.92, "least_unscreened_plasma_energy_over_polarisations_eV": 2.22, "polarisation_of_plasmon_and_onset": "in the direction in which the crystal conducts best", "lowest_plasmon_eV": 12.67, "interband_onset_eV": null, "reflectance_percent": {"450 nm": 41, "550 nm": 43, "633 nm": 56, "650 nm": 56}, "permittivity_at_633_nm": {"ε1": -5.2, "ε2": 14}, "dip_in_reflectance": {"wavelength_nm": 490, "reflectance_percent": 38}, "interband_ε2": {"0.5 eV": 76, "0.75 eV": 53, "1 eV": 35, "1.25 eV": 26, "1.5 eV": 23, "2 eV": 13, "3 eV": 11, "5 eV": 8.7}, "plasmonic_quality_−ε1/ε2_at_633_nm": 0.37, "colour_CIELAB": {"L*": 73, "a*": 10, "b*": 6, "C*": 12}, "sunlight_absorbed_by_an_opaque_piece_percent": 44, "daylight_through_a_10_nm_film_percent": 40, "width_of_hyperbolic_range_eV": 0.0, "absorption_of_a_small_sphere_in_water_um2_per_um3": {"400 to 700 nm": 19, "700 to 1350 nm": 5.8}, "mean_interband_ε2_from_800_to_2500_nm": 40}, "structure": {"cell": {"a": 11.297, "b": 4.349, "c": 8.686, "beta": 105.08}, "sites": [["La", "2a", 0, 0, 0], ["La", "4i", 0.3337, 0, 0.3279], ["Pt", "4i", 0.0575, 0, 0.3818], ["Pt", "4i", 0.2854, 0, 0.9309], ["Ge", "4i", 0.3908, 0, 0.7144]], "relaxed_in": "r²SCAN", "starting_structure": "a calculated one from the Alexandria database"}, "ground_state": {"method": "r²SCAN", "program": "dft", "energy_above_hull_meV_per_atom": 30, "magnetic_order": "none"}, "notes_on_the_results": {"notes": ["The free electrons' plasma energy is 2.92 eV (3.6 along b, 2.7 at 7° from c and 2.2 nearly perpendicular to the bc plane). The plasmon is given for light polarised in the direction in which the crystal conducts best. That polarisation's ε₁ first rises through zero at 2.53 eV, but with an ε₂ of 11 that is too damped to count as a plasmon. The lowest zero that is sharp, or has little loss, is the plasmon at 12.67 eV.", "Up to 8 eV, the mean ε₂ of the transitions between bands has a local peak of 11 at 3.0 eV. For light polarised in the direction in which the crystal conducts best, the ε₂ of the transitions between bands is already over 1 at 0.3 eV, the lowest energy that is looked at, so no onset is given. A clear window, in which it stays under 1 just above the plasmon, is looked for only where the plasmon lies under 5 eV.", "At 633 nm, by axis, ε is −8.8 + 16i along b, −6.8 + 15i at 21° from c and −0.03 + 12i at 36° from a. Depending on the polarisation, the reflectance runs from 46 to 63%, a contrast of 18 points by the unrounded values.", "Between 0.5 and 5 eV, a small sphere of it in water absorbs with its most prominent peak at 2.23 eV, where its cross-section for each volume is 23 μm² per μm³ and ε is −3.1 + 9.4i for the polarisation that absorbs most. By 5 eV that cross-section has risen further, to 55. The sphere's plasmon needs ε₁ near −3.5 and a small ε₂.", "From 5.99 eV to 7.09 eV, ε₁ is negative for one polarisation and positive for another, and that is the widest of several such stretches. But to count as hyperbolic it has to be larger in size than ε₂ in both, and no such range is 0.05 eV wide. Within that stretch it comes nearest at 6.46 eV, where ε is −0.75 + 4.6i along b and 0.79 + 4.8i at 41° from a."]}, "run_times": {"this_property": ["r²SCAN single point with independent-particle optics (9 atoms, 300 k-points, 183 bands, k·p interpolation between the k-points): 3.7 min on 4 vCPUs (AMD EPYC)."]}}